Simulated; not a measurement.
{"formula": "Ni4Nb2O9", "space_group": "Pbcn", "property": "magnetic ground state among collinear orders", "method": {"name": "r²SCAN+U (U = 2.4 eV on Ni)", "program": "dft", "known_error": "On oxides and halides with a U in our tests, it told rightly whether a magnet has a net moment or is an antiferromagnet in 158 of 184, missed measured ordered moments by 0.3 μB on average, and gave an order to 10 of 11 that really have none. Its competing phases and elements may have used one too. Put on one zero, their energies agreed within 0.13 meV per atom in nine of ten, but about one magnetic run in fifty ended in another state."}, "notes": ["The moments are spins alone, and a site's is that within a sphere whose radius is about 0.4 of its atom's shortest bond.", "A label such as Ni1 counts that element's sites, in the structure's order.", "In our tests on oxides of divalent Mn or Ni, the gap in r²SCAN with a U was mostly too narrow, by up to 1.8 eV."], "caution": "Some of these results are doubtful; see the notes after them.", "values": {"magnetic_order": "ferrimagnetic", "kind_of_order_is_decided_in_this_method": true, "net_moment_μB_per_formula_unit": 0.0, "site_moments_μB": {"Ni1": 1.67, "Ni2": -1.67, "O1": 0.07, "O3": 0.06, "O5": -0.05}, "list_of_orders": [{"order": "the ground state's order (spins opposed in all of the Ni1–Ni2 pairs at 2.66 Å, none of the Ni2–Ni2 pairs at 2.88 Å, none of the Ni1–Ni1 pairs at 3.38 Å, all of the Ni1–Ni2 pairs at 3.95 Å and all at 3.97 Å)", "energy_meV_per_magnetic_atom": -14.6}, {"order": "spins opposed in none of the Ni1–Ni2 pairs at 2.66 Å, all of the Ni2–Ni2 pairs at 2.88 Å, all of the Ni1–Ni1 pairs at 3.38 Å, all of the Ni1–Ni2 pairs at 3.95 Å and all at 3.97 Å", "energy_meV_per_magnetic_atom": -12.7}, {"order": "spins opposed in all of the Ni1–Ni2 pairs at 2.66 Å, none of the Ni2–Ni2 pairs at 2.88 Å, all of the Ni1–Ni1 pairs at 3.38 Å, all of the Ni1–Ni2 pairs at 3.95 Å and all at 3.97 Å", "energy_meV_per_magnetic_atom": -12.6}, {"order": "parallel spins", "energy_meV_per_magnetic_atom": 0}]}, "structure": {"cell": {"a": 8.734, "b": 5.078, "c": 14.343}, "sites": [["Ni", "8d", 0.1638, -0.004, 0.187], ["Ni", "8d", 0.1649, 0.0067, 0.502], ["Nb", "8d", 0.0303, 0.5041, 0.8551], ["O", "4c", 0, 0.785, 0.25], ["O", "8d", 0.0048, 0.1652, 0.0856], ["O", "8d", 0.1491, 0.348, 0.2512], ["O", "8d", 0.1654, 0.3338, 0.5967], ["O", "8d", 0.1698, 0.3288, 0.9274]], "relaxed_in": "r²SCAN+U (U = 2.4 eV on Ni)", "starting_structure": "a measured one from the Crystallography Open Database"}, "ground_state": {"method": "r²SCAN+U", "program": "dft", "energy_above_hull_meV_per_atom": 12}, "notes_on_the_results": {"notes": ["By their coarse meshes of k-points, the list's energies can be several meV off.", "Its opposed Ni moments are equal, as in an antiferromagnet, and it counts as ferrimagnetic only because no symmetry relates their sites. Spins are opposed in all of the Ni1–Ni2 pairs at 2.65 Å and in none of the Ni2–Ni2 pairs at 2.88 Å.", "This is the lowest state found from 86 collinear starts. The list's distances and energies, per Ni, are from rougher runs with fewer k-points, on the structure relaxed from parallel spins. With the two compared states relaxed and with the full k-points, this state lies 15.2 meV per Ni below parallel spins. The list leaves out further states, from −12.5 up."]}}